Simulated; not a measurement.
{"formula": "Mg7In2", "space_group": "P-31m", "property": "Bader charges", "method": {"name": "r²SCAN, with Bader's analysis of the density", "program": "our DFT code", "known_error": "In our tests on over 100 crystals, our DFT code's and VASP's mean charges of an element differed by 0.01 e in the median, and by about 0.3 e at most, in perchlorates, where our DFT code's match a calculation with all the electrons."}, "notes": ["Sites are numbered by element in the order of the structure's list, and are given only where an element's atoms differ by 0.05 e or more.", "A Bader charge is not an oxidation state: in a salt it's usually smaller, and in an alloy it also counts how the atoms share the space.", "Our own script averages the atoms' charges, and gives any maximum of the density on a bond between two like atoms of a non-metal or metalloid to those atoms.", "Electrons between the atoms, as in an electride, count as an atom's unless the density has a maximum there."], "values": {"mean_charges_e": {"Mg": 0.51, "In": -1.77}, "charges_of_unlike_sites_e": {"Mg1": 0.25, "Mg2": 0.55}, "mean_basin_volumes_Å3": {"Mg": 17.6, "In": 41.0}}, "structure": {"cell": {"a": 5.597, "c": 7.577}, "sites": [["Mg", "1a", 0, 0, 0], ["Mg", "6k", 0.3346, 0, 0.3317], ["In", "2c", "1/3", "2/3", 0]], "relaxed_in": "r²SCAN", "starting_structure": "a calculated one from the Alexandria database"}, "ground_state": {"method": "r²SCAN", "program": "our DFT code", "energy_above_hull_meV_per_atom": 49, "magnetic_order": "none"}, "run_times": {"this_property": ["Our DFT code, r²SCAN single point with Bader charges (9 atoms, 567 k-points): 20 s on 4 vCPUs (AMD EPYC)."]}}